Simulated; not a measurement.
{"formula": "Eu3Mn2CmO8", "space_group": "Amm2", "property": "electric field gradients and quadrupole couplings", "method": {"name": "r²SCAN+U (U = 1.7 eV on Mn)", "program": "dft", "known_error": "In our tests on 74 crystals, none a known magnet or with a U, 83 quadrupole couplings lay typically 10% from the measured ones, but small ones can be far off, and in four salts with nearly degenerate d orbitals Fe's Mössbauer splittings were mostly 1.6 to 3 times too large."}, "notes": ["Spin–orbit coupling is left out, which can move the gradients at and beside Eu and Cm. In our tests it moved some heavy elements' by next to nothing, and Bi's in Bi₂Se₃ by over half.", "The gradients are those of the magnetic state, whose order, uneven filling of the orbitals or slight distortion can give a site a gradient or an asymmetry that the structure's symmetry forbids. An NQR line leaves out the hyperfine field of that order, which would split it.", "The remaining notes are on the crystal's structure and ground state.", "Nearly all the compounds of Cm from which the hull is built are copies of like elements' compounds, so a missing competing phase is likelier than usual.", "r²SCAN can make the volume of a compound of divalent Eu 5% too small. It also binds trivalent Eu too weakly, by about 0.6 eV for each Eu atom beyond its usual error, in our test against measurement.", "r²SCAN+U can choose the wrong magnetic order, or give one to a crystal that really has none."], "caution": "Some of these results are doubtful; see the notes after them.", "values": {"sites": null}, "structure": {"cell": {"a": 5.347, "b": 5.347, "c": 12.707}, "sites": [["Eu", "2a", 0, 0, 0], ["Eu", "2a", 0, 0, 0.2878], ["Eu", "2b", 0.5, 0, 0.4994], ["Mn", "2a", 0, 0, 0.6424], ["Mn", "2b", 0.5, 0, 0.143], ["Cm", "2b", 0.5, 0, 0.7847], ["O", "2a", 0, 0, 0.4703], ["O", "2a", 0, 0, 0.8177], ["O", "2b", 0.5, 0, 0.3175], ["O", "2b", 0.5, 0, 0.9633], ["O", "8f", 0.2522, 0.2482, 0.6458]], "relaxed_in": "r²SCAN+U (U = 1.7 eV on Mn)", "starting_structure": "a guess, made by putting other elements into another crystal's structure, with its cell estimated from like compounds, by learned potentials and a fit to DFT's volumes"}, "ground_state": {"method": "r²SCAN+U", "program": "dft", "energy_above_hull_meV_per_atom": 17, "magnetic_order": "ferrimagnetic", "kind_of_order_is_decided_in_this_method": false}, "notes_on_the_results": {"notes": ["The gradients are for atoms at rest. Vzz is the tensor's principal value of largest size, in 10²¹ V/m², and η its asymmetry. C_Q is the size of eQVzz/h, for ⁵⁵Mn, which has spin 5/2 and Q = +330 mb (Stone, IAEA, INDC(NDS)-0833, 2021). A site's number counts its element's sites in the structure's order. None is given as a value, since a gradient at Mn didn't settle.", "The gradient at Mn1 didn't settle, since its Vzz of about −0.51 changes by 0.14 on a coarser mesh of k-points.", "At Mn2, Vzz = +1.22 along c and η = 0.25, so ⁵⁵Mn has C_Q = 9.72 MHz and its highest NQR line at 2.88 MHz. A coarser mesh of k-points changes it by 11%.", "By Löwdin's projections, Mn2's d orbitals hold 5.11 electrons, and dxy + dx²−y² − (dxz + dyz)/2 − dz² is −0.31, with z along the axis of Vzz. These counts move charge from anions to cations, so they compare only between sites with like neighbours, and to about 0.03 electron. A positive imbalance makes Vzz more positive, but uneven p orbitals, which aren't counted, often outweigh it.", "Vzz at other sites: Eu1 +17.9 (with η = 0.83, so of unsure sign), Eu2 −13.6, Eu3 +18.4 (with η = 0.89, so of unsure sign), Cm −46.8, O1 −1.77, O2 −2.28, O3 −2.35, O4 −0.84, O5 +5.60. Vzz at Eu is unsure, since the f shell isn't half full, and this calculation can't be relied on for which of its orbitals are filled. Vzz at Cm is unsure, since the f shell may be partly filled, and this calculation can't be relied on for which of its orbitals are filled.", "At another element's site that isn't called unsure, a coarser mesh of k-points may change the gradient by up to a quarter, or by 0.04 × 10²¹ V/m² where it is small.", "The remaining notes are on the crystal's structure and ground state.", "Two compounds that might be among its lowest competing phases, EuMn₂CmO₆ (structure by analogy, space group Pmc2_1, with 20 atoms in its primitive cell) and Eu₅Cm₁₁O₂₄ (structure by analogy, space group P1, with 40 atoms in its primitive cell), went uncalculated, so the energy above the hull may be too low.", "Its Eu has a moment of about 6 μB, which marks it as trivalent, or nearly so. The real trivalent ion has no moment in its ground state, since its orbital moment, which is left out here, cancels its spin. r²SCAN+U also puts its one empty majority-spin 4f level at or just above the Fermi level, which closes any real gap or makes it far too narrow.", "The magnetic order is undecided, since the lowest states are too close to rank with confidence.", "The electrons with a U may settle in several states, and this is the lowest that a search found in this cell. The magnetic order is in doubt, since the runs that ranked the orders may have filled the orbitals differently.", "r²SCAN puts europium's filled 4f states too high, which often closes a gap, and then makes its magnetic order unreliable. In that functional the crystal's electrons nearly fill whole bands, so the real one may well be a semiconductor.", "Spin–orbit coupling takes the ground state's density of states at the Fermi level from 0.89 to 1.30 per eV per atom. So large a change may come from a sharp peak, and is then unreliable."]}, "run_times": {"this_property": ["r²SCAN+U single point with electric field gradients, 2 runs (14 atoms, spin-polarised): 3.4 min (480 k-points) and 6.6 min (1,050 k-points) on 16 vCPUs (Intel Xeon).", "r²SCAN+U single point (14 atoms, 504 k-points, spin-polarised): 25 min on 32 vCPUs (AMD EPYC).", "Together these used 16 vCPU-hours."]}}